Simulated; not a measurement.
{"series": "A film of a wurtzite-type crystal (0001), 8 cation planes thick, at the polar bulk's lattice, between Pt(111) electrodes, with 1/3 H added for each outermost cation at the top face", "what_changes": "the film", "about": "These values are gathered from the members' own records, and the series may have further members that aren't given here. A pair of members is compared in the methods that have both. The methods disagree on it if two put it in opposite orders, each by more than any stated margin, and it's otherwise too close to tell if one is within that margin. Signs are counted likewise. A percentage is null where the mean size is within the margin. Agreement between methods doesn't show that they're right.", "quantities": [{"quantity": "the electron barrier at the top electrode, with the polarisation pointing towards it, with HSE06's band edges, in eV", "methods_and_checks": ["Each is a shorted, periodic stack at 0 K, relaxed in r²SCAN+rVV10 in VASP from one domain, with interfaces that the learned potential PET-MAD proposed. The other methods are single points on that structure. The electrodes are strained onto the film, by amounts and in cells that can differ between members. An alloy is one ordered arrangement. A stack with an electrode of pure Fe, Co or Ni has collinear spin, and any other has no spin, even if it's magnetic. A barrier is the distance from the Fermi level to the film's band edge, extrapolated to its outermost cations along the straight line of the electrostatic potential at its middle's atoms, whose slope is the field. In a polar (001) fluorite that line is fitted with a tail from each face, which falls to 31% a plane, so its field is the one that the middle would have without the faces' distortions. The values with HSE06's edges are r²SCAN+rVV10's, moved by HSE06's shift of the edge in the film's bulk, so for one bulk their changes are r²SCAN+rVV10's own. These ideal interfaces miss our marks against measured ones, which are rough, oxidised and full of defects. Our 52 barriers with HSE06's edges are a mean of 0.6 eV (28%) off, counting three that we couldn't calculate as wholly wrong, and their changes between electrodes 0.47 eV (94%), with 71% of signs right. In GaN the Fermi level always came out too near the valence band, by up to 1.2 eV. In our own tests, HSE06 in the whole stack differed from its edges alone by a mean of 0.15 eV, and by up to 0.7 (25%). An electrode twice as thick moved two stacks' barriers by up to 0.07 eV (3%), and Quantum ESPRESSO matched VASP's PBEsol barriers to a mean of 0.01 eV (under 1%). Faces of nearly the same energy can have very different barriers, and the search can miss a lower one. Between HfO₂, Hf₀.₅Zr₀.₅O₂ and ZrO₂ on one electrode, beyond the usual shift between those films, 30% of the barriers differed by over 0.25 eV (14% of their mean), and the worst by 2.5 eV, which can reverse the change on switching. So such a difference may come from the face that was found, and not from the film or electrode."], "members": [{"member": "AlN", "note": "Its cell has 25 Å², with an electrode strained by up to 3%. It has doubts on a distorted electrode.", "HSE06's edges on r²SCAN+rVV10's line-up": 3.47}, {"member": "Al₀.₆₇Sc₀.₃₃N", "note": "Its cell has 28 Å², with an electrode strained by up to 2%.", "HSE06's edges on r²SCAN+rVV10's line-up": 2.48}]}, {"quantity": "the electron barrier at the top electrode, with the polarisation pointing towards it, in eV", "methods_and_checks": ["Each is a shorted, periodic stack at 0 K, relaxed in r²SCAN+rVV10 in VASP from one domain, with interfaces that the learned potential PET-MAD proposed. The other methods are single points on that structure. The electrodes are strained onto the film, by amounts and in cells that can differ between members. An alloy is one ordered arrangement. A stack with an electrode of pure Fe, Co or Ni has collinear spin, and any other has no spin, even if it's magnetic. A barrier is the distance from the Fermi level to the film's band edge, extrapolated to its outermost cations along the straight line of the electrostatic potential at its middle's atoms, whose slope is the field. In a polar (001) fluorite that line is fitted with a tail from each face, which falls to 31% a plane, so its field is the one that the middle would have without the faces' distortions. These ideal interfaces miss our marks against measured ones, which are rough, oxidised and full of defects. Our 52 barriers with HSE06's edges are a mean of 0.6 eV (28%) off, counting three that we couldn't calculate as wholly wrong, and their changes between electrodes 0.47 eV (94%), with 71% of signs right. In GaN the Fermi level always came out too near the valence band, by up to 1.2 eV. In our own tests, HSE06 in the whole stack differed from its edges alone by a mean of 0.15 eV, and by up to 0.7 (25%). An electrode twice as thick moved two stacks' barriers by up to 0.07 eV (3%), and Quantum ESPRESSO matched VASP's PBEsol barriers to a mean of 0.01 eV (under 1%). Faces of nearly the same energy can have very different barriers, and the search can miss a lower one. Between HfO₂, Hf₀.₅Zr₀.₅O₂ and ZrO₂ on one electrode, beyond the usual shift between those films, 30% of the barriers differed by over 0.25 eV (14% of their mean), and the worst by 2.5 eV, which can reverse the change on switching. So such a difference may come from the face that was found, and not from the film or electrode."], "members": [{"member": "AlN", "note": "Its cell has 25 Å², with an electrode strained by up to 3%. It has doubts on a distorted electrode.", "r²SCAN+rVV10": 3.37, "PBEsol": 2.86, "LDA": 2.94, "RPBE": 2.93, "TASK": 4.29}, {"member": "Al₀.₆₇Sc₀.₃₃N", "note": "Its cell has 28 Å², with an electrode strained by up to 2%.", "r²SCAN+rVV10": 2.15, "PBEsol": 1.81, "LDA": 1.76, "RPBE": 1.91, "TASK": 2.65}], "agreement": {"margin": 0.05, "all methods": {"on_each_member's_sign": {"agree": 2, "disagree": 0}, "on_each_pair's_order": {"agree": 1, "disagree": 0}}, "PBEsol against r²SCAN+rVV10": {"on_each_member's_sign": {"agree": 2, "disagree": 0}, "on_each_pair's_order": {"agree": 1, "disagree": 0}, "mean_difference": -0.425, "mean_absolute_difference_as_percent_of_the_mean_size": 15.4, "mean_absolute_difference_in_changes_between_members_as_percent_of_their_mean_size": 13.9}, "LDA against r²SCAN+rVV10": {"on_each_member's_sign": {"agree": 2, "disagree": 0}, "on_each_pair's_order": {"agree": 1, "disagree": 0}, "mean_difference": -0.41, "mean_absolute_difference_as_percent_of_the_mean_size": 14.9, "mean_absolute_difference_in_changes_between_members_as_percent_of_their_mean_size": 3.3}, "RPBE against r²SCAN+rVV10": {"on_each_member's_sign": {"agree": 2, "disagree": 0}, "on_each_pair's_order": {"agree": 1, "disagree": 0}, "mean_difference": -0.34, "mean_absolute_difference_as_percent_of_the_mean_size": 12.3, "mean_absolute_difference_in_changes_between_members_as_percent_of_their_mean_size": 16.4}, "TASK against r²SCAN+rVV10": {"on_each_member's_sign": {"agree": 2, "disagree": 0}, "on_each_pair's_order": {"agree": 1, "disagree": 0}, "mean_difference": 0.71, "mean_absolute_difference_as_percent_of_the_mean_size": 25.7, "mean_absolute_difference_in_changes_between_members_as_percent_of_their_mean_size": 34.4}}}, {"quantity": "the electron barrier at the top electrode, with the polarisation pointing away from it, with HSE06's band edges, in eV", "methods_and_checks": ["Each is a shorted, periodic stack at 0 K, relaxed in r²SCAN+rVV10 in VASP from one domain, with interfaces that the learned potential PET-MAD proposed. The other methods are single points on that structure. The electrodes are strained onto the film, by amounts and in cells that can differ between members. An alloy is one ordered arrangement. A stack with an electrode of pure Fe, Co or Ni has collinear spin, and any other has no spin, even if it's magnetic. A barrier is the distance from the Fermi level to the film's band edge, extrapolated to its outermost cations along the straight line of the electrostatic potential at its middle's atoms, whose slope is the field. In a polar (001) fluorite that line is fitted with a tail from each face, which falls to 31% a plane, so its field is the one that the middle would have without the faces' distortions. The values with HSE06's edges are r²SCAN+rVV10's, moved by HSE06's shift of the edge in the film's bulk, so for one bulk their changes are r²SCAN+rVV10's own. These ideal interfaces miss our marks against measured ones, which are rough, oxidised and full of defects. Our 52 barriers with HSE06's edges are a mean of 0.6 eV (28%) off, counting three that we couldn't calculate as wholly wrong, and their changes between electrodes 0.47 eV (94%), with 71% of signs right. In GaN the Fermi level always came out too near the valence band, by up to 1.2 eV. In our own tests, HSE06 in the whole stack differed from its edges alone by a mean of 0.15 eV, and by up to 0.7 (25%). An electrode twice as thick moved two stacks' barriers by up to 0.07 eV (3%), and Quantum ESPRESSO matched VASP's PBEsol barriers to a mean of 0.01 eV (under 1%). Faces of nearly the same energy can have very different barriers, and the search can miss a lower one. Between HfO₂, Hf₀.₅Zr₀.₅O₂ and ZrO₂ on one electrode, beyond the usual shift between those films, 30% of the barriers differed by over 0.25 eV (14% of their mean), and the worst by 2.5 eV, which can reverse the change on switching. So such a difference may come from the face that was found, and not from the film or electrode."], "members": [{"member": "AlN", "note": "Its cell has 25 Å², with an electrode strained by up to 3%. It has doubts on a distorted electrode.", "HSE06's edges on r²SCAN+rVV10's line-up": 3.45}, {"member": "Al₀.₆₇Sc₀.₃₃N", "note": "Its cell has 28 Å², with an electrode strained by up to 2%.", "HSE06's edges on r²SCAN+rVV10's line-up": 2.34}]}, {"quantity": "the electron barrier at the top electrode, with the polarisation pointing away from it, in eV", "methods_and_checks": ["Each is a shorted, periodic stack at 0 K, relaxed in r²SCAN+rVV10 in VASP from one domain, with interfaces that the learned potential PET-MAD proposed. The other methods are single points on that structure. The electrodes are strained onto the film, by amounts and in cells that can differ between members. An alloy is one ordered arrangement. A stack with an electrode of pure Fe, Co or Ni has collinear spin, and any other has no spin, even if it's magnetic. A barrier is the distance from the Fermi level to the film's band edge, extrapolated to its outermost cations along the straight line of the electrostatic potential at its middle's atoms, whose slope is the field. In a polar (001) fluorite that line is fitted with a tail from each face, which falls to 31% a plane, so its field is the one that the middle would have without the faces' distortions. These ideal interfaces miss our marks against measured ones, which are rough, oxidised and full of defects. Our 52 barriers with HSE06's edges are a mean of 0.6 eV (28%) off, counting three that we couldn't calculate as wholly wrong, and their changes between electrodes 0.47 eV (94%), with 71% of signs right. In GaN the Fermi level always came out too near the valence band, by up to 1.2 eV. In our own tests, HSE06 in the whole stack differed from its edges alone by a mean of 0.15 eV, and by up to 0.7 (25%). An electrode twice as thick moved two stacks' barriers by up to 0.07 eV (3%), and Quantum ESPRESSO matched VASP's PBEsol barriers to a mean of 0.01 eV (under 1%). Faces of nearly the same energy can have very different barriers, and the search can miss a lower one. Between HfO₂, Hf₀.₅Zr₀.₅O₂ and ZrO₂ on one electrode, beyond the usual shift between those films, 30% of the barriers differed by over 0.25 eV (14% of their mean), and the worst by 2.5 eV, which can reverse the change on switching. So such a difference may come from the face that was found, and not from the film or electrode."], "members": [{"member": "AlN", "note": "Its cell has 25 Å², with an electrode strained by up to 3%. It has doubts on a distorted electrode.", "r²SCAN+rVV10": 3.35, "PBEsol": 2.88, "LDA": 2.99, "RPBE": 2.93, "TASK": 4.24}, {"member": "Al₀.₆₇Sc₀.₃₃N", "note": "Its cell has 28 Å², with an electrode strained by up to 2%.", "r²SCAN+rVV10": 2.0, "PBEsol": 1.71, "LDA": 1.68, "RPBE": 1.79}], "agreement": {"margin": 0.05, "all methods": {"on_each_member's_sign": {"agree": 2, "disagree": 0}, "on_each_pair's_order": {"agree": 1, "disagree": 0}}, "PBEsol against r²SCAN+rVV10": {"on_each_member's_sign": {"agree": 2, "disagree": 0}, "on_each_pair's_order": {"agree": 1, "disagree": 0}, "mean_difference": -0.38, "mean_absolute_difference_as_percent_of_the_mean_size": 14.2, "mean_absolute_difference_in_changes_between_members_as_percent_of_their_mean_size": 13.3}, "LDA against r²SCAN+rVV10": {"on_each_member's_sign": {"agree": 2, "disagree": 0}, "on_each_pair's_order": {"agree": 1, "disagree": 0}, "mean_difference": -0.34, "mean_absolute_difference_as_percent_of_the_mean_size": 12.7, "mean_absolute_difference_in_changes_between_members_as_percent_of_their_mean_size": 3.0}, "RPBE against r²SCAN+rVV10": {"on_each_member's_sign": {"agree": 2, "disagree": 0}, "on_each_pair's_order": {"agree": 1, "disagree": 0}, "mean_difference": -0.315, "mean_absolute_difference_as_percent_of_the_mean_size": 11.8, "mean_absolute_difference_in_changes_between_members_as_percent_of_their_mean_size": 15.6}}}, {"quantity": "the upward polarisation in the film's middle, as a share of the bulk's at the same strain, after relaxing from the upward state", "methods_and_checks": ["Each is a shorted, periodic stack at 0 K, relaxed in r²SCAN+rVV10 in VASP from one domain, with interfaces that the learned potential PET-MAD proposed. The other methods are single points on that structure. The electrodes are strained onto the film, by amounts and in cells that can differ between members. An alloy is one ordered arrangement. A stack with an electrode of pure Fe, Co or Ni has collinear spin, and any other has no spin, even if it's magnetic. The barriers' changes on switching also miss our mark. Eight are a mean of 0.7 eV (130%) from measured ones, which is worse than guessing no change. SrRuO₃'s screening length on BaTiO₃ is 2.1 and 3.4 times two measured ones. An electrode twice as thick moved two stacks' changes by 0.05 eV (14 and 10%). Faces of nearly the same energy can have very different barriers, and the search can miss a lower one. Between HfO₂, Hf₀.₅Zr₀.₅O₂ and ZrO₂ on one electrode, beyond the usual shift between those films, 30% of the barriers differed by over 0.25 eV (14% of their mean), and the worst by 2.5 eV, which can reverse the change on switching. So such a difference may come from the face that was found, and not from the film or electrode."], "members": [{"member": "AlN", "note": "Its cell has 25 Å², with an electrode strained by up to 3%. It has doubts on a distorted electrode.", "r²SCAN+rVV10": 1.0}, {"member": "Al₀.₆₇Sc₀.₃₃N", "note": "Its cell has 28 Å², with an electrode strained by up to 2%.", "r²SCAN+rVV10": 1.01}]}, {"quantity": "the downward polarisation in the film's middle, as a share of the bulk's at the same strain, after relaxing from the downward state", "methods_and_checks": ["Each is a shorted, periodic stack at 0 K, relaxed in r²SCAN+rVV10 in VASP from one domain, with interfaces that the learned potential PET-MAD proposed. The other methods are single points on that structure. The electrodes are strained onto the film, by amounts and in cells that can differ between members. An alloy is one ordered arrangement. A stack with an electrode of pure Fe, Co or Ni has collinear spin, and any other has no spin, even if it's magnetic. The barriers' changes on switching also miss our mark. Eight are a mean of 0.7 eV (130%) from measured ones, which is worse than guessing no change. SrRuO₃'s screening length on BaTiO₃ is 2.1 and 3.4 times two measured ones. An electrode twice as thick moved two stacks' changes by 0.05 eV (14 and 10%). Faces of nearly the same energy can have very different barriers, and the search can miss a lower one. Between HfO₂, Hf₀.₅Zr₀.₅O₂ and ZrO₂ on one electrode, beyond the usual shift between those films, 30% of the barriers differed by over 0.25 eV (14% of their mean), and the worst by 2.5 eV, which can reverse the change on switching. So such a difference may come from the face that was found, and not from the film or electrode."], "members": [{"member": "AlN", "note": "Its cell has 25 Å², with an electrode strained by up to 3%. It has doubts on a distorted electrode.", "r²SCAN+rVV10": 1.0}, {"member": "Al₀.₆₇Sc₀.₃₃N", "note": "Its cell has 28 Å², with an electrode strained by up to 2%.", "r²SCAN+rVV10": 1.02}]}, {"quantity": "the top electrode's electron barrier with the polarisation pointing away from it, less that with it pointing towards it, in eV", "methods_and_checks": ["Each is a shorted, periodic stack at 0 K, relaxed in r²SCAN+rVV10 in VASP from one domain, with interfaces that the learned potential PET-MAD proposed. The other methods are single points on that structure. The electrodes are strained onto the film, by amounts and in cells that can differ between members. An alloy is one ordered arrangement. A stack with an electrode of pure Fe, Co or Ni has collinear spin, and any other has no spin, even if it's magnetic. A barrier is the distance from the Fermi level to the film's band edge, extrapolated to its outermost cations along the straight line of the electrostatic potential at its middle's atoms, whose slope is the field. In a polar (001) fluorite that line is fitted with a tail from each face, which falls to 31% a plane, so its field is the one that the middle would have without the faces' distortions. A cubic electrode on a perovskite starts from one registry in both polarities, and otherwise each polarity has its own lowest interfaces. A change in their bonding can outweigh the imperfect screening, and reverse the sign. The barriers' changes on switching also miss our mark. Eight are a mean of 0.7 eV (130%) from measured ones, which is worse than guessing no change. SrRuO₃'s screening length on BaTiO₃ is 2.1 and 3.4 times two measured ones. An electrode twice as thick moved two stacks' changes by 0.05 eV (14 and 10%). Faces of nearly the same energy can have very different barriers, and the search can miss a lower one. Between HfO₂, Hf₀.₅Zr₀.₅O₂ and ZrO₂ on one electrode, beyond the usual shift between those films, 30% of the barriers differed by over 0.25 eV (14% of their mean), and the worst by 2.5 eV, which can reverse the change on switching. So such a difference may come from the face that was found, and not from the film or electrode."], "members": [{"member": "AlN", "note": "Its cell has 25 Å², with an electrode strained by up to 3%. It has doubts on a distorted electrode.", "r²SCAN+rVV10": -0.02, "PBEsol": 0.02, "LDA": 0.05, "RPBE": -0.01, "TASK": -0.05}, {"member": "Al₀.₆₇Sc₀.₃₃N", "note": "Its cell has 28 Å², with an electrode strained by up to 2%.", "r²SCAN+rVV10": -0.15, "PBEsol": -0.11, "LDA": -0.08, "RPBE": -0.12}], "agreement": {"margin": 0.05, "all methods": {"on_each_member's_sign": {"agree": 1, "disagree": 0, "too_close_to_tell": 1}, "on_each_pair's_order": {"agree": 1, "disagree": 0}}, "PBEsol against r²SCAN+rVV10": {"on_each_member's_sign": {"agree": 1, "disagree": 0, "too_close_to_tell": 1}, "on_each_pair's_order": {"agree": 1, "disagree": 0}, "mean_difference": 0.04, "mean_absolute_difference_as_percent_of_the_mean_size": 47.1, "mean_absolute_difference_in_changes_between_members_as_percent_of_their_mean_size": 0.0}, "LDA against r²SCAN+rVV10": {"on_each_member's_sign": {"agree": 1, "disagree": 0, "too_close_to_tell": 1}, "on_each_pair's_order": {"agree": 1, "disagree": 0}, "mean_difference": 0.07, "mean_absolute_difference_as_percent_of_the_mean_size": 82.4, "mean_absolute_difference_in_changes_between_members_as_percent_of_their_mean_size": 0.0}, "RPBE against r²SCAN+rVV10": {"on_each_member's_sign": {"agree": 1, "disagree": 0, "too_close_to_tell": 1}, "on_each_pair's_order": {"agree": 1, "disagree": 0}, "mean_difference": 0.02, "mean_absolute_difference_as_percent_of_the_mean_size": 23.5, "mean_absolute_difference_in_changes_between_members_as_percent_of_their_mean_size": 15.4}}}, {"quantity": "the top electrode's effective screening length, in Å", "methods_and_checks": ["Each is a shorted, periodic stack at 0 K, relaxed in r²SCAN+rVV10 in VASP from one domain, with interfaces that the learned potential PET-MAD proposed. The other methods are single points on that structure. The electrodes are strained onto the film, by amounts and in cells that can differ between members. An alloy is one ordered arrangement. A stack with an electrode of pure Fe, Co or Ni has collinear spin, and any other has no spin, even if it's magnetic. A barrier is the distance from the Fermi level to the film's band edge, extrapolated to its outermost cations along the straight line of the electrostatic potential at its middle's atoms, whose slope is the field. In a polar (001) fluorite that line is fitted with a tail from each face, which falls to 31% a plane, so its field is the one that the middle would have without the faces' distortions. The effective screening length is ε₀ times the barrier's change on switching, over the displacement field's. A cubic electrode on a perovskite starts from one registry in both polarities, and otherwise each polarity has its own lowest interfaces. A change in their bonding can outweigh the imperfect screening, and reverse the sign. The barriers' changes on switching also miss our mark. Eight are a mean of 0.7 eV (130%) from measured ones, which is worse than guessing no change. SrRuO₃'s screening length on BaTiO₃ is 2.1 and 3.4 times two measured ones. An electrode twice as thick moved two stacks' changes by 0.05 eV (14 and 10%). Faces of nearly the same energy can have very different barriers, and the search can miss a lower one. Between HfO₂, Hf₀.₅Zr₀.₅O₂ and ZrO₂ on one electrode, beyond the usual shift between those films, 30% of the barriers differed by over 0.25 eV (14% of their mean), and the worst by 2.5 eV, which can reverse the change on switching. So such a difference may come from the face that was found, and not from the film or electrode."], "members": [{"member": "AlN", "note": "Its cell has 25 Å², with an electrode strained by up to 3%. It has doubts on a distorted electrode.", "r²SCAN+rVV10": -0.001}, {"member": "Al₀.₆₇Sc₀.₃₃N", "note": "Its cell has 28 Å², with an electrode strained by up to 2%.", "r²SCAN+rVV10": -0.006}]}, {"quantity": "the built-in voltage, as the top's electron barrier less the bottom's at no displacement field, in V", "methods_and_checks": ["Each is a shorted, periodic stack at 0 K, relaxed in r²SCAN+rVV10 in VASP from one domain, with interfaces that the learned potential PET-MAD proposed. The other methods are single points on that structure. The electrodes are strained onto the film, by amounts and in cells that can differ between members. An alloy is one ordered arrangement. A stack with an electrode of pure Fe, Co or Ni has collinear spin, and any other has no spin, even if it's magnetic. A barrier is the distance from the Fermi level to the film's band edge, extrapolated to its outermost cations along the straight line of the electrostatic potential at its middle's atoms, whose slope is the field. In a polar (001) fluorite that line is fitted with a tail from each face, which falls to 31% a plane, so its field is the one that the middle would have without the faces' distortions. The four built-in voltages that we checked against measurements were a mean of 1.3 V (about 190%) off, and two had the wrong sign. Faces of nearly the same energy can have very different barriers, and the search can miss a lower one. Between HfO₂, Hf₀.₅Zr₀.₅O₂ and ZrO₂ on one electrode, beyond the usual shift between those films, 30% of the barriers differed by over 0.25 eV (14% of their mean), and the worst by 2.5 eV, which can reverse the change on switching. So such a difference may come from the face that was found, and not from the film or electrode."], "members": [{"member": "AlN", "note": "Its cell has 25 Å², with an electrode strained by up to 3%. It has doubts on a distorted electrode.", "r²SCAN+rVV10": -0.13, "PBEsol": -0.1, "LDA": -0.1, "RPBE": -0.11, "TASK": -0.14}, {"member": "Al₀.₆₇Sc₀.₃₃N", "note": "Its cell has 28 Å², with an electrode strained by up to 2%.", "r²SCAN+rVV10": 0.04, "PBEsol": 0.05, "LDA": 0.05, "RPBE": 0.04}], "agreement": {"margin": 0.05, "all methods": {"on_each_member's_sign": {"agree": 1, "disagree": 0, "too_close_to_tell": 1}, "on_each_pair's_order": {"agree": 1, "disagree": 0}}, "PBEsol against r²SCAN+rVV10": {"on_each_member's_sign": {"agree": 1, "disagree": 0, "too_close_to_tell": 1}, "on_each_pair's_order": {"agree": 1, "disagree": 0}, "mean_difference": 0.02, "mean_absolute_difference_as_percent_of_the_mean_size": 23.5, "mean_absolute_difference_in_changes_between_members_as_percent_of_their_mean_size": 11.8}, "LDA against r²SCAN+rVV10": {"on_each_member's_sign": {"agree": 1, "disagree": 0, "too_close_to_tell": 1}, "on_each_pair's_order": {"agree": 1, "disagree": 0}, "mean_difference": 0.02, "mean_absolute_difference_as_percent_of_the_mean_size": 23.5, "mean_absolute_difference_in_changes_between_members_as_percent_of_their_mean_size": 11.8}, "RPBE against r²SCAN+rVV10": {"on_each_member's_sign": {"agree": 1, "disagree": 0, "too_close_to_tell": 1}, "on_each_pair's_order": {"agree": 1, "disagree": 0}, "mean_difference": 0.01, "mean_absolute_difference_as_percent_of_the_mean_size": 11.8, "mean_absolute_difference_in_changes_between_members_as_percent_of_their_mean_size": 11.8}}}, {"quantity": "the energy polarised upwards less downwards, in J/m²", "methods_and_checks": ["Each is a shorted, periodic stack at 0 K, relaxed in r²SCAN+rVV10 in VASP from one domain, with interfaces that the learned potential PET-MAD proposed. The other methods are single points on that structure. The electrodes are strained onto the film, by amounts and in cells that can differ between members. An alloy is one ordered arrangement. A stack with an electrode of pure Fe, Co or Ni has collinear spin, and any other has no spin, even if it's magnetic. These energies have no measured values to be checked against. Faces of nearly the same energy can have very different barriers, and the search can miss a lower one. Between HfO₂, Hf₀.₅Zr₀.₅O₂ and ZrO₂ on one electrode, beyond the usual shift between those films, 30% of the barriers differed by over 0.25 eV (14% of their mean), and the worst by 2.5 eV, which can reverse the change on switching. So such a difference may come from the face that was found, and not from the film or electrode."], "members": [{"member": "AlN", "note": "Its cell has 25 Å², with an electrode strained by up to 3%. It has doubts on a distorted electrode.", "r²SCAN+rVV10": 0.59, "PBEsol": 0.5, "LDA": 0.43, "RPBE": 0.82}, {"member": "Al₀.₆₇Sc₀.₃₃N", "note": "Its cell has 28 Å², with an electrode strained by up to 2%.", "r²SCAN+rVV10": 0.21, "PBEsol": 0.16, "LDA": 0.14, "RPBE": 0.28}], "agreement": {"margin": 0.03, "all methods": {"on_each_member's_sign": {"agree": 2, "disagree": 0}, "on_each_pair's_order": {"agree": 1, "disagree": 0}}, "PBEsol against r²SCAN+rVV10": {"on_each_member's_sign": {"agree": 2, "disagree": 0}, "on_each_pair's_order": {"agree": 1, "disagree": 0}, "mean_difference": -0.07, "mean_absolute_difference_as_percent_of_the_mean_size": 17.5, "mean_absolute_difference_in_changes_between_members_as_percent_of_their_mean_size": 10.5}, "LDA against r²SCAN+rVV10": {"on_each_member's_sign": {"agree": 2, "disagree": 0}, "on_each_pair's_order": {"agree": 1, "disagree": 0}, "mean_difference": -0.115, "mean_absolute_difference_as_percent_of_the_mean_size": 28.7, "mean_absolute_difference_in_changes_between_members_as_percent_of_their_mean_size": 23.7}, "RPBE against r²SCAN+rVV10": {"on_each_member's_sign": {"agree": 2, "disagree": 0}, "on_each_pair's_order": {"agree": 1, "disagree": 0}, "mean_difference": 0.15, "mean_absolute_difference_as_percent_of_the_mean_size": 37.5, "mean_absolute_difference_in_changes_between_members_as_percent_of_their_mean_size": 42.1}}}, {"quantity": "the energy of the change, with the film polarised upwards, in eV for each atom or OH added, removed or replaced, against the gases' molecules", "methods_and_checks": ["Each is a shorted, periodic stack at 0 K, relaxed in r²SCAN+rVV10 in VASP from one domain, with interfaces that the learned potential PET-MAD proposed. The other methods are single points on that structure. The electrodes are strained onto the film, by amounts and in cells that can differ between members. An alloy is one ordered arrangement. A stack with an electrode of pure Fe, Co or Ni has collinear spin, and any other has no spin, even if it's magnetic. These energies have no measured values to be checked against. Faces of nearly the same energy can have very different barriers, and the search can miss a lower one. Between HfO₂, Hf₀.₅Zr₀.₅O₂ and ZrO₂ on one electrode, beyond the usual shift between those films, 30% of the barriers differed by over 0.25 eV (14% of their mean), and the worst by 2.5 eV, which can reverse the change on switching. So such a difference may come from the face that was found, and not from the film or electrode."], "members": [{"member": "AlN", "note": "Its cell has 25 Å², with an electrode strained by up to 3%. It has doubts on a distorted electrode.", "r²SCAN+rVV10": 0.22, "PBEsol": 0.05, "LDA": -0.12, "RPBE": 0.47}, {"member": "Al₀.₆₇Sc₀.₃₃N", "note": "Its cell has 28 Å², with an electrode strained by up to 2%.", "r²SCAN+rVV10": -0.19, "PBEsol": -0.3, "LDA": -0.47, "RPBE": 0.08}], "agreement": {"margin": 0.05, "all methods": {"on_each_member's_sign": {"agree": 0, "disagree": 2}, "on_each_pair's_order": {"agree": 1, "disagree": 0}}, "PBEsol against r²SCAN+rVV10": {"on_each_member's_sign": {"agree": 1, "disagree": 0, "too_close_to_tell": 1}, "on_each_pair's_order": {"agree": 1, "disagree": 0}, "mean_difference": -0.14, "mean_absolute_difference_as_percent_of_the_mean_size": 68.3, "mean_absolute_difference_in_changes_between_members_as_percent_of_their_mean_size": 14.6}, "LDA against r²SCAN+rVV10": {"on_each_member's_sign": {"agree": 1, "disagree": 1}, "on_each_pair's_order": {"agree": 1, "disagree": 0}, "mean_difference": -0.31, "mean_absolute_difference_as_percent_of_the_mean_size": 151.2, "mean_absolute_difference_in_changes_between_members_as_percent_of_their_mean_size": 14.6}, "RPBE against r²SCAN+rVV10": {"on_each_member's_sign": {"agree": 1, "disagree": 1}, "on_each_pair's_order": {"agree": 1, "disagree": 0}, "mean_difference": 0.26, "mean_absolute_difference_as_percent_of_the_mean_size": 126.8, "mean_absolute_difference_in_changes_between_members_as_percent_of_their_mean_size": 4.9}}}, {"quantity": "the energy of the change, with the film polarised downwards, in eV for each atom or OH added, removed or replaced, against the gases' molecules", "methods_and_checks": ["Each is a shorted, periodic stack at 0 K, relaxed in r²SCAN+rVV10 in VASP from one domain, with interfaces that the learned potential PET-MAD proposed. The other methods are single points on that structure. The electrodes are strained onto the film, by amounts and in cells that can differ between members. An alloy is one ordered arrangement. A stack with an electrode of pure Fe, Co or Ni has collinear spin, and any other has no spin, even if it's magnetic. These energies have no measured values to be checked against. Faces of nearly the same energy can have very different barriers, and the search can miss a lower one. Between HfO₂, Hf₀.₅Zr₀.₅O₂ and ZrO₂ on one electrode, beyond the usual shift between those films, 30% of the barriers differed by over 0.25 eV (14% of their mean), and the worst by 2.5 eV, which can reverse the change on switching. So such a difference may come from the face that was found, and not from the film or electrode."], "members": [{"member": "AlN", "note": "Its cell has 25 Å², with an electrode strained by up to 3%. It has doubts on a distorted electrode.", "r²SCAN+rVV10": -0.7, "PBEsol": -0.73, "LDA": -0.8, "RPBE": -0.81}, {"member": "Al₀.₆₇Sc₀.₃₃N", "note": "Its cell has 28 Å², with an electrode strained by up to 2%.", "r²SCAN+rVV10": -0.55, "PBEsol": -0.58, "LDA": -0.71, "RPBE": -0.41}], "agreement": {"margin": 0.05, "all methods": {"on_each_member's_sign": {"agree": 2, "disagree": 0}, "on_each_pair's_order": {"agree": 1, "disagree": 0}}, "PBEsol against r²SCAN+rVV10": {"on_each_member's_sign": {"agree": 2, "disagree": 0}, "on_each_pair's_order": {"agree": 1, "disagree": 0}, "mean_difference": -0.03, "mean_absolute_difference_as_percent_of_the_mean_size": 4.8, "mean_absolute_difference_in_changes_between_members_as_percent_of_their_mean_size": 0.0}, "LDA against r²SCAN+rVV10": {"on_each_member's_sign": {"agree": 2, "disagree": 0}, "on_each_pair's_order": {"agree": 1, "disagree": 0}, "mean_difference": -0.13, "mean_absolute_difference_as_percent_of_the_mean_size": 20.8, "mean_absolute_difference_in_changes_between_members_as_percent_of_their_mean_size": 40.0}, "RPBE against r²SCAN+rVV10": {"on_each_member's_sign": {"agree": 2, "disagree": 0}, "on_each_pair's_order": {"agree": 1, "disagree": 0}, "mean_difference": 0.015, "mean_absolute_difference_as_percent_of_the_mean_size": 20.0, "mean_absolute_difference_in_changes_between_members_as_percent_of_their_mean_size": 166.7}}}]}